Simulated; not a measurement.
{"formula": "Bi2S3", "space_group": "Pnma", "property": "band gap", "method": {"name": "HSE06, without phonons or spin–orbit coupling, but for the values that name the coupling", "program": "our DFT code", "known_error": "In our tests on 56 compounds of Tl, Pb or Bi, HSE06 without spin–orbit coupling missed the measured gap by 0.5 eV on average, and was usually too wide."}, "notes": ["HSE06's band edges were sought on its k-mesh, at points where the ground state's bands lie at or near their edges, and where its own levels pointed to a narrower gap. So a place that symmetry doesn't fix is usually taken from those bands, and is only rough.", "The change that spin–orbit coupling makes to the gap is from HSE06 made self-consistent with it.", "In our tests on 16 gaps under 4 eV, HSE06 with the coupling was 0.2 eV narrower than measured on average, and it can be 1 eV narrower in an ionic crystal.", "Coordinates of k are in the reciprocal axes of the conventional cell."], "caution": "The crystal's structure or ground state is in some doubt; see the notes after the results.", "values": {"band_gap_eV": 1.98, "gap_type": "indirect, but nearly direct", "valence_top_at": "near k = (0.33, 0, 0)", "conduction_bottom_at": "Γ", "least_direct_gap_eV": 2.01, "least_direct_gap_at": "near k = (0, 0, 0.18)", "band_gap_with_spin_orbit_eV": 1.46, "least_direct_gap_with_spin_orbit_eV": 1.48}, "measured": ["The measured band gap is about 1.3 eV, at an unstated temperature, taken here to be of the form with space group Pnma (quoted by Fortulan et al., ACS Applied Energy Materials, 2022).", "The measured optical gap is 1.26 eV, at room temperature, by diffuse reflectance, on a powder, taken here to be of the form with space group Pnma (Chen et al., Frontiers of Physics, 2019).", "A measured gap includes the effects of vibrations and of spin–orbit coupling, which usually narrow it, and an optical one is lower again by the exciton's binding. Where the gap is indirect, a value that isn't said to be direct or indirect may be the lowest direct gap.", "A measured optical gap includes the effect of vibrations, which usually narrow it, by as much as 1 eV in the widest gaps. The exciton's binding lowers it too, and only some calculations include that. It can lie above a calculated one where the gap is indirect or forbidden, or where it is read from a Tauc plot, which depends on the kind of transition that is assumed.", "Measured: band gap 1.3 eV (direct).", "Measured: band gap 1.3 eV (orthorhombic).", "Measured on Bi2S3 (Pnma): smallest direct gap 1.7 eV (electrodeposited film)."], "structure": {"cell": {"a": 11.361, "b": 3.987, "c": 11.076}, "sites": [["Bi", "4c", 0.0132, 0.25, 0.1742], ["Bi", "4c", 0.3393, 0.25, 0.9672], ["S", "4c", 0.0491, 0.25, 0.6286], ["S", "4c", 0.2141, 0.25, 0.3067], ["S", "4c", 0.3784, 0.25, 0.5573]], "relaxed_in": "r²SCAN+rVV10", "starting_structure": "a measured one from the Crystallography Open Database"}, "ground_state": {"method": "r²SCAN+rVV10", "program": "our DFT code", "energy_above_hull_meV_per_atom": 0, "band_gap_eV": 1.6, "band_gap_with_spin_orbit_eV": 1.13, "magnetic_order": "none"}, "notes_on_the_results": {"notes": ["At their nearest, the two edges' k-points lie 0.18 Å⁻¹ apart.", "The remaining notes are on the crystal's structure and ground state.", "Only estimates put some other structures of this formula higher, so one may still be lower. They rest partly on a stored DFT result in ABINIT's r²SCAN, shifted by a fit to the scale of our DFT code's r²SCAN+rVV10, and partly on a structure that a learned potential relaxed, and DFT didn't."]}, "run_times": {"this_property": ["Our DFT code, HSE06 single point with band energies (20 atoms, 24 k-points, bands at 5 k-points): 3.1 min on 32 vCPUs (AMD EPYC).", "Our DFT code, HSE06 single point with band energies (20 atoms, 12 k-points, bands at 3 k-points): 2.5 min on 16 vCPUs (AMD EPYC).", "Our DFT code, HSE06+SOC single point with band energies (20 atoms, 12 k-points, bands at 3 k-points): 48 min on 32 vCPUs (Intel Xeon).", "Together these used 28 vCPU-hours."]}}